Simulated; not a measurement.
{"formula": "Ca2Ga2O5", "space_group": "Ima2", "property": "band gap under pressure", "method": {"name": "r²SCAN, from cells of slightly less and more volume with the shape and atoms relaxed, at 0 K", "program": "dft", "known_error": "In our tests of r²SCAN on nine mostly stiff crystals without moments, the gap's dE/d ln V was on average 1.0 eV from the measured one and its dE/dP 7 meV per GPa, though a soft crystal's error per GPa can be many times that."}, "notes": ["The remaining notes are on the crystal's structure and ground state.", "The gap in r²SCAN is typically 20 to 30% too narrow, by our tests."], "structure": {"cell": {"a": 14.581, "b": 5.57, "c": 5.351}, "sites": [["Ca", "8c", 0.1071, 0.0276, 0], ["Ga", "4a", 0, 0, 0.4884], ["Ga", "4b", 0.25, 0.5706, 0.0354], ["O", "4b", 0.25, 0.6238, 0.3855], ["O", "8c", 0.0142, 0.7458, 0.2401], ["O", "8c", 0.1411, 0.0702, 0.4581]], "relaxed_in": "r²SCAN", "starting_structure": "a calculated one from the Materials Project"}, "values": {"gap_slope_with_pressure_meV_per_GPa": 38.2, "gap_slope_with_log_volume_eV": -5.53, "least_direct_gap_slope_with_log_volume_eV": -5.53, "hydrostatic_bulk_modulus_GPa": 145}, "ground_state": {"method": "r²SCAN", "program": "dft", "energy_above_hull_meV_per_atom": 9, "band_gap_eV": 3.0, "magnetic_order": "none"}, "notes_on_the_results": {"notes": ["With 2% less and more volume (steps of 0.02 in ln V), and the shape and atoms relaxed, the pressure changes by +3.03 and −2.77 GPa, which is a bulk modulus of 145 GPa. Each 1% of volume changes a by 0.34%, b by 0.30% and c by 0.36%.", "The r²SCAN gap changes by +109 meV when squeezed and by −112 meV when stretched, so dE/d ln V is −5.53 eV and dE/dP is 38.2 meV per GPa.", "The gap stays direct, so the least direct gap has nearly the same slope."]}, "run_times": {"this_property": ["r²SCAN relaxation in a fixed cell, 6 runs (18 atoms, 200 k-points): from 13 s (2 steps) to 94 s (6 steps) on 16 vCPUs (AMD EPYC), summing to 3.9 min.", "r²SCAN single point with band energies, 3 runs (18 atoms, 48 k-points, bands at 45 k-points): 44 to 51 s each on 4 vCPUs (AMD EPYC), summing to 2.3 min.", "Together these used 72 vCPU-minutes."]}}